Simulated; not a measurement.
{"formula": "CuH", "space_group": "P6_3mc", "property": "a first look at the mean thermal expansion and, from orthorhombic up, each axis's", "method": {"name": "quasi-harmonic phonons in a learned potential, starting from the crystal as relaxed in r²SCAN", "program": "the learned potential PET-OMat", "settings": {"potential": "PET-OMat"}, "in_general": "The potential, not DFT, relaxes the crystal, whose phonons are calculated with it pulled and pushed. Grüneisen's relation gives the expansion, at the volume of 0 K. A potential's phonons can change erratically with strain. Which axis expands most is often wrong. The potential gives the forces and stresses. Our own scripts relax the crystal and take its compliance and force constants by finite differences, phonopy interpolates those, and the scripts sum over the modes."}, "caution": "Some of these results are doubtful; see the notes after them.", "values": {"mean_linear_thermal_expansion_at_300_K_by_a_learned_potential_in_10⁻⁶/K": null, "mean_linear_thermal_expansion_from_300_to_1000_K_by_a_learned_potential_in_10⁻⁶/K": null, "mean_Grüneisen_parameter_at_300_K_by_a_learned_potential": null, "thermal_pressure_coefficient_at_300_K_by_a_learned_potential_in_MPa/K": null, "Reuss_bulk_modulus_at_300_K_by_a_learned_potential_in_GPa": null, "heat_capacity_at_constant_pressure_at_300_K_by_a_learned_potential_in_J/(K·mol_of_atoms)": null, "thermal_expansion_along_a_at_300_K_by_a_learned_potential_in_10⁻⁶/K": null, "thermal_expansion_along_b_at_300_K_by_a_learned_potential_in_10⁻⁶/K": null, "thermal_expansion_along_c_at_300_K_by_a_learned_potential_in_10⁻⁶/K": null}, "structure": {"cell": {"a": 2.83, "c": 4.539}, "sites": [["Cu", "2b", "1/3", "2/3", 0], ["H", "2b", "1/3", "2/3", 0.3802]], "relaxed_in": "r²SCAN", "starting_structure": "a measured one from the Crystallography Open Database"}, "notes_on_the_results": {"notes": ["Thermal expansion, quasi-harmonic to first order, in the learned potential PET-OMat, which learned PBE: not settled, since on a structure that the potential relaxed and DFT didn't, the crystal's phonons, averaged over its pulls and pushes, have an imaginary mode of 19i cm⁻¹ at q = (0.27, 0.25, 0.04), which has 99% of its kinetic energy on Cu. It may be unstable, or turn so under a slight strain, but a potential can also invent such a mode. Here q is in the reciprocal axes of the conventional cell."]}, "run_times": {"this_calculation": ["The learned potential PET-OMat, relaxation (4 atoms): 12 s on 4 vCPUs (AMD EPYC).", "The learned potential PET-OMat, relaxation, and quasi-harmonic phonons in supercells (4-atom unit cell): 72 s on 4 vCPUs (AMD EPYC).", "Together these used 5.6 vCPU-minutes."]}}